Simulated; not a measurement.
{"formula": "La5Co2Te", "space_group": "I4/mcm", "property": "orbital make-up of the electronic states", "method": {"name": "r²SCAN, with Löwdin's projections of the states", "program": "our DFT code", "known_error": "In our tests on 61 crystals, our DFT code and VASP agreed within 0.05 eV on a centre and 1 point on a share nine times in ten, but another choice of orbitals often changes a share by 10 to 60% of itself, and typically moves a centre by 0.1 eV, or by 0.3 for an early metal's d and 0.7 for a metal's p."}, "notes": ["Our DFT code projects the states on free atoms' orbitals, made orthogonal by Löwdin's method, and our own script averages over energy, so counts and shares are approximate.", "A shell's centre is the mean energy of the middle 80% of its filled states, over all its element's atoms, and its marks are the means around their 10% and 90% points. Its count includes its share of the bonds, so a formally empty shell has one too.", "Energies are from the Fermi level, and states are counted down to −12 eV, or −17 for La 5d, Te 5s and Te 5p. A shell may have gaps between its marks, so its centre is a mean and needn't be a level. Weight in a distant band can pull a mark far out, and the centre too.", "Densities of states are of both spins, and are converged to about 5%, except beside narrow peaks and in dips. Those at the Fermi level are averaged over about 0.1 eV, so beside a steep edge they take in its tail.", "The rest of the states lies in shells that aren't named, such as most elements' outer s, or in no orbital, as between the atoms. Most metals' empty p shells aren't projected on, so their neighbours' counts and shares take in part of that weight.", "The d shell of La is wide enough to take in part of the neighbours' states, so its weight in the filled states and at the Fermi level can be too high.", "The f shell of La is empty in the free atom, so its count is mixed in from other states, and its weight in the filled states and at the Fermi level depends much on the projection.", "These states are calculated without spin–orbit coupling, which would split Te 5p.", "The remaining notes are on the crystal's structure and ground state.", "r²SCAN can give a metal moments that are too large, or that the real one lacks, and can choose the wrong order."], "caution": "The crystal's structure or ground state is in some doubt; see the notes after the results.", "structure": {"cell": {"a": 8.001, "c": 14.042}, "sites": [["La", "4c", 0, 0, 0], ["La", "16l", 0.1499, 0.6499, 0.1321], ["Co", "8h", 0.3313, 0.8313, 0], ["Te", "4a", 0, 0, 0.25]], "relaxed_in": "r²SCAN", "starting_structure": "a calculated one from the Alexandria database"}, "values": {"filled_shells": {"La 5d": {"electrons_per_atom": 2.3, "centre_eV": -1.63, "lower_mark_eV": -4.0, "upper_mark_eV": -0.2}, "La 4f": {"electrons_per_atom": 0.2, "centre_eV": -1.15, "lower_mark_eV": -2.8, "upper_mark_eV": -0.2}, "Co 3d": {"electrons_per_atom": 7.9, "centre_eV": -1.55, "lower_mark_eV": -2.2, "upper_mark_eV": -0.7}, "Te 5s": {"electrons_per_atom": 1.6, "centre_eV": -12.04, "lower_mark_eV": -12.1, "upper_mark_eV": -11.8}, "Te 5p": {"electrons_per_atom": 4.4, "centre_eV": -3.93, "lower_mark_eV": -4.3, "upper_mark_eV": -2.6}}, "states_at_the_fermi_level_per_eV_per_atom": 0.82, "mean_states_per_eV_per_atom_in_ranges_from_the_fermi_level": {"−1.5 to 0 eV": 1.19, "−0.3 to 0 eV": 1.06, "0 to 0.3 eV": 0.6, "0 to 1.5 eV": 1.22}, "shares_at_the_fermi_level_percent": {"La 5d": 59, "Co 3d": 17, "La 4f": 7, "Te 5p": 2, "the rest": 15}, "states_at_the_fermi_level_per_eV_per_atom_of_its_element": {"La 5d": 0.77, "La 4f": 0.093, "Co 3d": 0.56, "Te 5s": 0.019, "Te 5p": 0.11}}, "ground_state": {"method": "r²SCAN", "program": "our DFT code", "energy_above_hull_meV_per_atom": 98, "magnetic_order": "ferrimagnetic", "kind_of_order_is_decided_in_this_method": false}, "notes_on_the_results": {"notes": ["Within 1.5 eV of the Fermi level the density of states, per eV and atom and averaged over about 0.1 eV, is highest (1.76) at the lower end of that range. Within 1.5 eV of the Fermi level it is lowest (0.58) at +0.20 eV.", "The remaining notes are on the crystal's structure and ground state.", "The magnetic order is undecided, since the lowest states are too close to rank with confidence."]}, "run_times": {"this_property": ["Our DFT code, r²SCAN single point with density of states (16 atoms, 5×5×5 k-mesh, 10×10×10 k-mesh for the density of states, spin-polarised): 2.6 min on 16 vCPUs (Intel Xeon)."]}}